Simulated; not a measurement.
{"series": "Rh(acac)3* → Rh(CH3C(O)CHC(CH2)O)(acac)2* + H* (acac is acetylacetonate, C5H7O2), on the clean faces of conductors", "what_changes": "the face", "about": "These values are gathered from the members' own records, and the series may have further members that aren't given here. A pair of members is compared in the methods that have both. The methods disagree on it if two put it in opposite orders, each by more than any stated margin, and it's otherwise too close to tell if one is within that margin. Signs are counted likewise. A percentage is null where the mean size is within the margin. Agreement between methods doesn't show that they're right.", "quantities": [{"quantity": "the reaction's energy, in eV", "methods_and_checks": ["Plane-wave PAW DFT. rev-vdW-DF2 made the structures and vibrations, from starts that learned potentials proposed, and r²SCAN+rVV10, optB88-vdW and RPBE are single points on those structures. optB88-vdW is close kin to rev-vdW-DF2, so their agreement shows little, and RPBE has no dispersion, so it binds large fragments too weakly. A star marks what is adsorbed. Each fragment is alone in its cell on a clean face, where a film that grows is crowded and rough. Energies are electronic, with no zero-point energy unless they say so. Against 9 binding energies of H, O and small molecules on Ru, Rh and Ir, derived from measurements, the mean absolute error was 0.33 eV (29% of the mean size) in rev-vdW-DF2, 0.49 (43%) in r²SCAN+rVV10, 0.33 (29%) in optB88-vdW and 0.29 (25%) in RPBE. In rev-vdW-DF2, all of them were too strong. RPBE's error is mostly that of NH₃ and two alkanes, which it binds too weakly or not at all. In rev-vdW-DF2, 7 differences between them of over 0.2 eV (0.61 on average) were 25% off, and 100% had the right sign. So rev-vdW-DF2 missed our pass mark (0.2 eV and 25%, with differences under 50% off and 85% right in sign). Trends between faces are barely tested. No measured case had a halogen, a precursor or a large ligand, or was on Mo or a compound. In all 26 whole reactions that were checked against tabulated enthalpies (of metal halides, carbonyls and RuO₄), all four methods put the way from the gaseous precursor to the film too far uphill, by a mean 1.6 to 1.9 eV a molecule (47% to 57% of the mean size). Their spread doesn't show this error, and how it's shared among the steps is unknown."], "members": [{"member": "MnP-type RhSi(011)", "note": "Rh(acac)3* is taken as it lands from the gas, with no full bond from its Rh to the slab. A form with one may be much lower, and may be the one in which it lands on another face.", "rev-vdW-DF2": -2.0, "r²SCAN+rVV10": -2.13, "optB88-vdW": -2.23, "RPBE": -1.53}, {"member": "Rh(100)", "note": "Rh(acac)3* is taken as it lands from the gas, with no full bond from its Rh to the slab. A form with one may be much lower, and may be the one in which it lands on another face.", "rev-vdW-DF2": -1.94, "r²SCAN+rVV10": -2.32, "optB88-vdW": -1.81, "RPBE": -0.57}, {"member": "Rh(111)", "note": "Rh(acac)3* is taken as it lands from the gas, with no full bond from its Rh to the slab. A form with one may be much lower, and may be the one in which it lands on another face.", "rev-vdW-DF2": -1.2, "r²SCAN+rVV10": -1.55, "optB88-vdW": -1.04, "RPBE": 0.23}, {"member": "Rh(211)", "note": "Rh(acac)3* is taken as it lands from the gas, with no full bond from its Rh to the slab. A form with one may be much lower, and may be the one in which it lands on another face.", "rev-vdW-DF2": -1.73, "r²SCAN+rVV10": -2.12, "optB88-vdW": -1.65, "RPBE": -0.1}], "agreement": {"margin": 0.05, "all methods but RPBE": {"on_each_member's_sign": {"agree": 4, "disagree": 0}, "on_each_pair's_order": {"agree": 4, "disagree": 1, "too_close_to_tell": 1}}, "all methods": {"on_each_member's_sign": {"agree": 3, "disagree": 1}, "on_each_pair's_order": {"agree": 4, "disagree": 1, "too_close_to_tell": 1}}, "r²SCAN+rVV10 against rev-vdW-DF2": {"on_each_member's_sign": {"agree": 4, "disagree": 0}, "on_each_pair's_order": {"agree": 4, "disagree": 1, "too_close_to_tell": 1}, "mean_difference": -0.312, "mean_absolute_difference_as_percent_of_the_mean_size": 18.2, "mean_absolute_difference_in_changes_between_members_as_percent_of_their_mean_size": 31.0}, "optB88-vdW against rev-vdW-DF2": {"on_each_member's_sign": {"agree": 4, "disagree": 0}, "on_each_pair's_order": {"agree": 6, "disagree": 0}, "mean_difference": 0.035, "mean_absolute_difference_as_percent_of_the_mean_size": 8.7, "mean_absolute_difference_in_changes_between_members_as_percent_of_their_mean_size": 46.7}, "RPBE against rev-vdW-DF2": {"on_each_member's_sign": {"agree": 3, "disagree": 1}, "on_each_pair's_order": {"agree": 6, "disagree": 0}, "mean_difference": 1.23, "mean_absolute_difference_as_percent_of_the_mean_size": 71.3, "mean_absolute_difference_in_changes_between_members_as_percent_of_their_mean_size": 135.6}}}, {"quantity": "the barrier, as the rise from the reactants to the highest of them, the top and the products, in eV", "methods_and_checks": ["Plane-wave PAW DFT. rev-vdW-DF2 made the structures and vibrations, from starts that learned potentials proposed, and r²SCAN+rVV10, optB88-vdW and RPBE are single points on those structures. optB88-vdW is close kin to rev-vdW-DF2, so their agreement shows little, and RPBE has no dispersion, so it binds large fragments too weakly. A star marks what is adsorbed. Each fragment is alone in its cell on a clean face, where a film that grows is crowded and rough. Energies are electronic, with no zero-point energy unless they say so. Against 15 barriers of small molecules on Ru, Rh, Ir and NiAl, derived from measurements (three are those of functionals that match molecular beams, one of them RPBE), the mean absolute error was 0.41 eV (46% of the mean size) in rev-vdW-DF2, 0.50 (55%) in r²SCAN+rVV10, 0.35 (39%) in optB88-vdW and 0.16 (18%) in RPBE. On average rev-vdW-DF2 put the 7 from the gas 0.56 eV (77%) too low, the 5 splittings on the surface 0.29 eV (31%) too low and the 3 recombinations 0.28 eV (22%) too high. In rev-vdW-DF2, 29 differences between them of over 0.2 eV (0.87 on average) were 58% off, and 86% had the right sign. So rev-vdW-DF2 missed our pass mark (0.2 eV and 25%, with differences under 50% off and 85% right in sign). RPBE met it. Trends between faces are barely tested. No measured case had a halogen, a precursor or a large ligand, or was on Mo or a silicide. In all 26 whole reactions that were checked against tabulated enthalpies (of metal halides, carbonyls and RuO₄), all four methods put the way from the gaseous precursor to the film too far uphill, by a mean 1.6 to 1.9 eV a molecule (47% to 57% of the mean size). Their spread doesn't show this error, and how it's shared among the steps is unknown."], "members": [{"member": "MnP-type RhSi(011)", "note": "Rh(acac)3* is taken as it lands from the gas, with no full bond from its Rh to the slab. A form with one may be much lower, and may be the one in which it lands on another face. ", "rev-vdW-DF2": 0.82, "r²SCAN+rVV10": 0.82, "optB88-vdW": 0.86, "RPBE": 1.0}, {"member": "Rh(100)", "note": "Rh(acac)3* is taken as it lands from the gas, with no full bond from its Rh to the slab. A form with one may be much lower, and may be the one in which it lands on another face.", "rev-vdW-DF2": 0.38, "r²SCAN+rVV10": 0.37, "optB88-vdW": 0.46, "RPBE": 0.47}, {"member": "Rh(111)", "note": "Rh(acac)3* is taken as it lands from the gas, with no full bond from its Rh to the slab. A form with one may be much lower, and may be the one in which it lands on another face.", "rev-vdW-DF2": 0.39, "r²SCAN+rVV10": 0.33, "optB88-vdW": 0.5, "RPBE": 0.5}, {"member": "Rh(211)", "note": "Rh(acac)3* is taken as it lands from the gas, with no full bond from its Rh to the slab. A form with one may be much lower, and may be the one in which it lands on another face.", "rev-vdW-DF2": 0.41, "r²SCAN+rVV10": 0.23, "optB88-vdW": 0.62, "RPBE": 1.32}], "agreement": {"margin": 0.05, "all methods but RPBE": {"on_each_member's_sign": {"agree": 4, "disagree": 0}, "on_each_pair's_order": {"agree": 3, "disagree": 2, "too_close_to_tell": 1}}, "all methods": {"on_each_member's_sign": {"agree": 4, "disagree": 0}, "on_each_pair's_order": {"agree": 2, "disagree": 3, "too_close_to_tell": 1}}, "r²SCAN+rVV10 against rev-vdW-DF2": {"on_each_member's_sign": {"agree": 4, "disagree": 0}, "on_each_pair's_order": {"agree": 3, "disagree": 0, "too_close_to_tell": 3}, "mean_difference": -0.0625, "mean_absolute_difference_as_percent_of_the_mean_size": 12.5, "mean_absolute_difference_in_changes_between_members_as_percent_of_their_mean_size": 44.0}, "optB88-vdW against rev-vdW-DF2": {"on_each_member's_sign": {"agree": 4, "disagree": 0}, "on_each_pair's_order": {"agree": 3, "disagree": 0, "too_close_to_tell": 3}, "mean_difference": 0.11, "mean_absolute_difference_as_percent_of_the_mean_size": 22.0, "mean_absolute_difference_in_changes_between_members_as_percent_of_their_mean_size": 40.3}, "RPBE against rev-vdW-DF2": {"on_each_member's_sign": {"agree": 4, "disagree": 0}, "on_each_pair's_order": {"agree": 2, "disagree": 1, "too_close_to_tell": 3}, "mean_difference": 0.323, "mean_absolute_difference_as_percent_of_the_mean_size": 64.5, "mean_absolute_difference_in_changes_between_members_as_percent_of_their_mean_size": 188.8}}}]}